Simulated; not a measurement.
{"material": "A free film of rutile (P4₂/mnm) TiO2 with (001) faces, 16 layers of cations thick, at its crystal's own lattice, bare", "series": ["A free film of rutile (P4₂/mnm) TiO2 with (001) faces, at its crystal's own lattice, bare. What changes is the thickness.", "A free film of a compound in the phase rutile (P4₂/mnm) with (001) faces, 16 layers of cations thick, at its crystal's own lattice, bare. What changes is the compound."], "method": "Plane-wave PAW DFT in VASP 6.6.1, with static nuclei and a 600 eV cutoff, on a neutral periodic film of Ti16O32 with 14 Å of vacuum and a dipole correction. It was cut from the crystal's r²SCAN+rVV10 structure (indexed on a cell of 4.584, 4.584 and 2.951 Å at 90.0°, 90.0° and 90.0°), with a face of 4.584 × 4.584 Å at 90.0°. Energies are on a 2×2 k-mesh that is shifted off Γ. Levels are on a 4×4 one with Γ, which can miss a band's edge, and so are HSE06's energies, as differences from r²SCAN+rVV10's. One-shot HSE06 is HSE06's energy and levels on r²SCAN+rVV10's orbitals, without self-consistency. There is no vibrational energy, substrate or electrode. The learned potential PET-MAD, with an electrostatic term of ours, relaxed 138 arrangements of a face on 1 cut between the layers of cations, with the inside held, and then 10 whole films. With its steps, r²SCAN+rVV10 relaxed 1 structure. No larger cell was searched, and no other phase unless the film fell into it. Every atom was free, with no symmetry. The other functionals' values are single points on that structure and on its crystal's. By our own marks, a film keeps its phase if at most a twentieth of its middle layers' bonds break, as few are new, and as vectors they lie within 0.35 Å of the crystal's on average. A bond that moves by over 1.2 Å counts as broken.", "known_errors": ["r²SCAN+rVV10's bare surface energies, as means over Wulff shapes, against 17 measured on oxides, nearly all by calorimetry on powders: 28% off on average (our mark is 25%), and 7 are too large in size; the changes between them are 79% off (mark 50%), and 37 of 49 go the right way. This missed our marks. The measurements disagree too: monoclinic ZrO2 has 3.45 J/m² by its heat of solution (Radha et al., 2009), and 1.93 by that of adsorbing water (Drazin and Castro, 2015).", "r²SCAN+rVV10's shifts of the outer atoms, against 18 from diffraction on TiO2, Al2O3, MgO and ZnO: 64% off on average (our mark is 40%), and 12 are too large in size; 16 of 18 have the right sign. This missed our marks.", "The crystals' ionisation energies in HSE06, one-shot or self-consistent, against 9 from photoemission on oxides and GaN: 7% off on average (our mark is 10%), and 3 are too large in size; the changes between them are 71% off (mark 50%), and 24 of 27 go the right way. This missed our marks.", "A search with twice the effort, from another seed, found a lower form, by over 0.02 J/m², in 0 of 40 bare films that keep their phase. The largest gain was 0.00 J/m², or 0% of their mean surface energy.", "The records give the forms so found, but a film with no such start may have missed as much.", "In PBEsol, Quantum ESPRESSO's energies for each area differ from VASP's by 1.1% on average, in 82 of our bare films.", "On average over the 83 of our bare TiO2 films that had both, one-shot HSE06 differs from self-consistent HSE06 by 1.2% in the energy for each area, -0.04 eV (-0.4%) in the ionisation energy and +0.40 eV (+10.1%) in the gap.", "All these functionals put the anatase, brookite and α-PbO₂-type crystals under rutile, but calorimetry has the first two 27 and 7 meV per cation over it (Ranade et al., 2002), so comparisons of TiO2's phases are biased against rutile."], "thickness_at_the_crystal's_density_nm": 2.36, "r²SCAN+rVV10_phase": "Of the 48 bonds that its middle has as cut, it has broken 0, and it has made 0 new. As vectors they lie 0.12 Å from the crystal's. The coordination there is 5.8. So it keeps its phase.", "energies": {"about": "The film's energy over that of its crystal, for the area of its two faces, so it's their mean.", "surface_energy_J_per_m2": {"r²SCAN+rVV10": 1.711, "r²SCAN": 1.473, "PBEsol": 1.35, "LDA": 1.629, "one-shot HSE06": 1.349, "spread_as_percent_of_the_main_value": 21}, "the_compound's_usual_phase": "rutile (P4₂/mnm)", "the_film's_energy_over_that_phase's_crystal_meV_per_cation": {"r²SCAN+rVV10": 280.4, "r²SCAN": 241.5, "PBEsol": 221.3, "LDA": 267.0, "one-shot HSE06": 221.1}}, "r²SCAN+rVV10_stress": {"about": "The film's stress beyond its crystal's, as the mean of its two faces. It's positive where a face would shrink, and x is along the cell's first axis.", "surface_stress_N_per_m": {"xx": 1.03, "yy": 1.03, "xy": -0.01}}, "levels_eV": {"the_top's_vacuum_over_the_bottom's": {"r²SCAN+rVV10": 0.01, "r²SCAN": 0.01, "PBEsol": 0.01, "LDA": 0.01}, "about_the_edges": "Against the vacuum beside each face. The film's own edges are its last filled and first empty levels, wherever in the film they lie. The crystal's edges are those of the bulk, placed by the mean potential at the middle layers' cations, so they leave out surface states and confinement.", "the_film's_own_edges": {"r²SCAN+rVV10": {"top": {"ionisation_energy": 6.09, "electron_affinity": 3.73}, "bottom": {"ionisation_energy": 6.12, "electron_affinity": 3.76}, "gap": 2.36}, "one-shot HSE06": {"top": {"ionisation_energy": 6.78, "electron_affinity": 2.86}, "bottom": {"ionisation_energy": 6.81, "electron_affinity": 2.89}, "gap": 3.92}}, "the_crystal's_edges": {"r²SCAN+rVV10": {"top": {"ionisation_energy": 5.95, "electron_affinity": 3.74}, "bottom": {"ionisation_energy": 5.98, "electron_affinity": 3.77}, "gap": 2.21}, "one-shot HSE06": {"top": {"ionisation_energy": 6.63, "electron_affinity": 2.82}, "bottom": {"ionisation_energy": 6.66, "electron_affinity": 2.85}, "gap": 3.81}}}, "r²SCAN+rVV10_structure": {"about": "Coordinations are Hoppe's effective ones, with their weighted bond lengths. An anion's charge is Bader's, with its hydrogens'. A face's anions are those down to 1.2 Å under its outer layer of cations.", "space_group_within_0.05_A": "P-42_1m", "its_cut_leaves_two_like_faces": true, "the_crystal": {"coordination": 6.0, "bond_A": 1.954, "bader_charge_e": 2.37, "anions": ["4 O on 3 cations at 1.95 Å, -1.18 e"]}, "layers_of_cations_from_the_top": {"coordination": [3.9, 4.9, 5.3, 5.5, 5.7, 5.7, 5.8, 5.8, 5.8, 5.8, 5.7, 5.7, 5.5, 5.3, 4.9, 3.9], "bond_A": [1.82, 1.928, 1.924, 1.942, 1.94, 1.947, 1.946, 1.948, 1.948, 1.946, 1.947, 1.94, 1.942, 1.924, 1.929, 1.82], "bader_charge_e": [2.22, 2.33, 2.33, 2.35, 2.35, 2.36, 2.36, 2.36, 2.36, 2.36, 2.36, 2.35, 2.35, 2.33, 2.33, 2.22]}, "spacings_between_them_A": [0.835, 2.026, 1.1, 1.807, 1.214, 1.719, 1.26, 1.694, 1.26, 1.719, 1.215, 1.806, 1.101, 2.025, 0.836], "their_changes_from_the_crystal's_percent": [-43.4, 37.4, -25.5, 22.5, -17.7, 16.5, -14.6, 14.9, -14.6, 16.5, -17.7, 22.4, -25.4, 37.3, -43.3], "each_face's_anions_and_any_foreign_ones_inside": {"top": ["2 O on 2 cations at 1.86 Å, -1.14 e"], "bottom": ["2 O on 2 cations at 1.86 Å, -1.13 e"]}, "cell_A": [[4.584, 0.0, 0.0], [0.0, 4.584, 0.0], [0.0, 0.0, 36.4]], "fractional_positions": {"O": "0.7829 0.2157 0.8070; 0.2116 0.7870 0.8070; 0.6983 0.7023 0.7639; 0.2963 0.3002 0.7639; 0.7989 0.1996 0.7248; 0.1959 0.8026 0.7248; 0.3001 0.3039 0.6825; 0.6947 0.6985 0.6825; 0.1943 0.8043 0.6428; 0.8002 0.1983 0.6428; 0.6936 0.6977 0.6013; 0.3007 0.3049 0.6013; 0.1937 0.8048 0.5613; 0.8008 0.1976 0.5612; 0.3009 0.3051 0.5201; 0.6934 0.6974 0.5201; 0.1934 0.8050 0.4799; 0.8009 0.1974 0.4799; 0.3008 0.3049 0.4388; 0.6936 0.6976 0.4388; 0.8007 0.1976 0.3987; 0.1936 0.8047 0.3987; 0.6940 0.6980 0.3573; 0.3001 0.3042 0.3573; 0.1943 0.8038 0.3175; 0.7997 0.1984 0.3175; 0.2985 0.3028 0.2752; 0.6954 0.6997 0.2752; 0.7960 0.2023 0.2362; 0.1980 0.8003 0.2362; 0.2828 0.2872 0.1930; 0.7112 0.7155 0.1930", "Ti": "0.4971 0.5014 0.7970; 0.9971 0.0014 0.7740; 0.4977 0.5011 0.7184; 0.9978 0.0010 0.6882; 0.4975 0.5011 0.6385; 0.9971 0.0012 0.6051; 0.4971 0.5009 0.5579; 0.9978 0.0012 0.5233; 0.4982 0.5020 0.4767; 0.9977 0.0020 0.4421; 0.4971 0.5010 0.3949; 0.9971 0.0008 0.3615; 0.4967 0.5007 0.3119; 0.9966 0.0008 0.2817; 0.4971 0.5014 0.2260; 0.9971 0.0014 0.2031"}}, "run_times": ["a crystal's r²SCAN+rVV10 relaxation in VASP, with steps from PET-MAD, 2 runs (6 atoms): 218 to 370 s each on 8 vCPUs (AMD EPYC, Intel Xeon).", "a search of the faces with the learned potential PET-MAD, 2 runs (48 atoms): 113 to 144 s each on 16 vCPUs (AMD EPYC).", "a film's r²SCAN+rVV10 relaxation in VASP, with steps from PET-MAD (48 atoms): 1,601 s on 16 vCPUs (Intel Xeon).", "a film's single points in VASP, in r²SCAN+rVV10, r²SCAN, PBEsol and the LDA, with Bader's charges by critic2 (48 atoms): 1,104 s on 16 vCPUs (AMD EPYC).", "a film's one-shot HSE06 single point in VASP, after one in r²SCAN+rVV10 (48 atoms): 1,982 s on 32 vCPUs (Intel Xeon).", "a crystal's single points in VASP, in r²SCAN+rVV10, r²SCAN, PBEsol and the LDA, with Bader's charges by critic2, 2 runs (6 atoms): 127 to 170 s each on 8 vCPUs (AMD EPYC).", "a crystal's one-shot HSE06 single point in VASP, after one in r²SCAN+rVV10 (6 atoms): 351 s on 8 vCPUs (AMD EPYC).", "a crystal's r²SCAN+rVV10 relaxation in VASP, with steps from PET-MAD, 2 runs (12 to 24 atoms): 394 to 976 s each on 16 vCPUs (AMD EPYC, Intel Xeon)."]}